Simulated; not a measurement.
{"formula": "NbIr8", "space_group": "I4/mmm", "property": "orbital make-up of the electronic states", "method": {"name": "r²SCAN, with Löwdin's projections of the states", "program": "our DFT code", "known_error": "In our tests on 61 crystals, our DFT code and VASP agreed within 0.05 eV on a centre and 1 point on a share nine times in ten, but another choice of orbitals often changes a share by 10 to 60% of itself, and typically moves a centre by 0.1 eV, or by 0.3 for an early metal's d and 0.7 for a metal's p."}, "notes": ["Our DFT code projects the states on free atoms' orbitals, made orthogonal by Löwdin's method, and our own script averages over energy, so counts and shares are approximate.", "A shell's centre is the mean energy of the middle 80% of its filled states, over all its element's atoms, and its marks are the means around their 10% and 90% points. Its count includes its share of the bonds, so a formally empty shell has one too.", "Energies are from the Fermi level, and states are counted down to −12 eV, or −17 for Nb 4d. A shell may have gaps between its marks, so its centre is a mean and needn't be a level. Weight in a distant band can pull a mark far out, and the centre too.", "Densities of states are of both spins, and are converged to about 5%, except beside narrow peaks and in dips. Those at the Fermi level are averaged over about 0.1 eV, so beside a steep edge they take in its tail.", "The rest of the states lies in shells that aren't named, such as most elements' outer s, or in no orbital, as between the atoms. Most metals' empty p shells aren't projected on, so their neighbours' counts and shares take in part of that weight.", "These states are calculated without spin–orbit coupling, which would split Ir 5d."], "structure": {"cell": {"a": 8.215, "c": 3.872}, "sites": [["Nb", "2a", 0, 0, 0], ["Ir", "8h", 0.335, 0.335, 0], ["Ir", "8i", 0.3328, 0, 0]], "relaxed_in": "r²SCAN", "starting_structure": "a calculated one from the Open Quantum Materials Database"}, "values": {"filled_shells": {"Nb 4d": {"electrons_per_atom": 4.1, "centre_eV": -3.53, "lower_mark_eV": -6.7, "upper_mark_eV": -0.8}, "Ir 5d": {"electrons_per_atom": 7.8, "centre_eV": -3.62, "lower_mark_eV": -6.5, "upper_mark_eV": -0.8}}, "states_at_the_fermi_level_per_eV_per_atom": 0.76, "mean_states_per_eV_per_atom_in_ranges_from_the_fermi_level": {"−1.5 to 0 eV": 1.02, "−0.3 to 0 eV": 0.97, "0 to 0.3 eV": 0.77, "0 to 1.5 eV": 0.71}, "shares_at_the_fermi_level_percent": {"Ir 5d": 90, "Nb 4d": 4, "the rest": 6}, "states_at_the_fermi_level_per_eV_per_atom_of_its_element": {"Nb 4d": 0.25, "Ir 5d": 0.77}}, "ground_state": {"method": "r²SCAN", "program": "our DFT code", "energy_above_hull_meV_per_atom": 53, "magnetic_order": "none"}, "notes_on_the_results": {"notes": ["Within 1.5 eV of the Fermi level the density of states, per eV and atom and averaged over about 0.1 eV, is highest (1.17) at −1.45 eV. Within 1.5 eV of the Fermi level it is lowest (0.58) at +0.60 eV."]}, "run_times": {"this_property": ["Our DFT code, r²SCAN single point with density of states (9 atoms, 10×10×10 k-mesh, 19×19×19 k-mesh for the density of states): 32 s on 16 vCPUs (AMD EPYC)."]}}